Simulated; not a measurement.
{"formula": "Ba5Se4S", "space_group": "Immm", "property": "point defect", "of": {"defect": "Fe on Ba's site", "site": ["Ba", "4i", 0, 0, 0.4036]}, "method": {"name": "r²SCAN+rVV10 supercell at one k-point, searched from several starting structures in PBEsol, corrected for its size, and set against HSE06's band edges", "program": "VASP 6.6.1, with our DFT code for the band edges and the permittivity, and pydefect 0.10.1 for the correction", "known_error": "Twenty-nine levels of Ti to Cu, nearly all in tetrahedral semiconductors, were 0.2 eV from measured ones on average, but both in gaps of over 3.5 eV were 0.8 too high; formation energies were 0.5 eV off for Schottky and Frenkel pairs, nearly all in halides, and a like calculation of neutral oxygen vacancies was 0.8 eV off."}, "notes": ["Charges from +4 to −2 were calculated, in a supercell of 50 atoms whose images lie 11.4 Å apart. There, at one mean-value k-point, away from Γ, VASP relaxed 47 defect structures with PBEsol, and then, with r²SCAN+rVV10, the best at each charge that the defect held. A relaxation stops, often at its first step in the second functional, once it is predicted to gain under 4 meV more in the first or 8 meV in the second, and that gain is counted. One that runs out of steps may have up to 50 meV left. The size correction (after Kumagai and Oba) uses a static permittivity of 12.1 to 12.5 by axis. Of three sites it is on the one that is lowest at a charge of 0, by 0.21 and 0.60 eV in PBEsol. Its other charges were started only there, and on another site its levels may differ.", "The remaining notes are on the crystal's structure and ground state.", "The gap in r²SCAN+rVV10 is typically 20 to 30% too narrow, by our tests."], "caution": "Some of these results are doubtful; see the notes after them.", "structure": {"cell": {"a": 4.64, "b": 6.57, "c": 23.216}, "sites": [["Ba", "2a", 0, 0, 0], ["Ba", "4i", 0, 0, 0.2007], ["Ba", "4i", 0, 0, 0.4036], ["Se", "4j", 0.5, 0, 0.0996], ["Se", "4j", 0.5, 0, 0.3016], ["S", "2d", 0.5, 0, 0.5]], "relaxed_in": "r²SCAN+rVV10", "starting_structure": "a calculated one from the Alexandria database"}, "values": {"host_band_gap_eV": 2.84, "stable_charges": [4, 1, 0, -1], "transition_levels": [{"charges": "+4/+1", "above_valence_band_eV": 0.14, "below_conduction_band_eV": 2.7}, {"charges": "+1/0", "above_valence_band_eV": 0.9, "below_conduction_band_eV": 1.94}, {"charges": "0/-1", "above_valence_band_eV": 2.52, "below_conduction_band_eV": 0.32}], "formation_energy_with_fermi_level_at_valence_band_top_eV": {"+4": 0.52, "+3": 0.87, "+2": 0.91, "+1": 0.94, "0": 1.84, "-1": 4.36}, "formation_energy_with_fermi_level_in_mid_gap_eV": 1.84, "growth_for_these_energies": {"favours_the_defect": "most", "chemical_potentials_from_elements_at_0_K_eV": {"Fe": 0.0, "Ba": -3.59}, "in_equilibrium_with": ["elemental Fe", "solid BaS from the Materials Project", "solid Ba₇Fe₆S₁₄ from the Materials Project"]}, "unpaired_electrons": {"+4": 4, "+1": 5, "0": 4, "-1": 3}, "capture_of_a_carrier": {"charge_before": 1, "captures": "electron", "zero_phonon_line_eV": 1.94, "relaxation_energy_eV": 1.07, "mean_phonon_energy_meV": null, "huang_rhys_factor": null, "classical_barrier_to_nonradiative_capture_eV": null, "emission_peak_if_radiative_eV": 0.87, "emission_width_at_300_K_eV": 0.56}}, "ground_state": {"method": "r²SCAN+rVV10", "program": "our DFT code", "energy_above_hull_meV_per_atom": 4, "magnetic_order": "none"}, "notes_on_the_results": {"notes": ["Aligned by the mean electrostatic potential, HSE06's valence-band top lies 0.33 eV below r²SCAN+rVV10's, and its conduction-band bottom 0.27 eV above r²SCAN+rVV10's, whose gap is 2.24 eV with the supercell's settings. Unless it is said below, a deep level stays put while those edges move, so its depth changes by that edge's shift.", "The level (+4/+1) takes more than one electron at once (negative U), and there the charge +3 lies 0.20 eV higher and +2 lies 0.11 eV higher.", "At a charge of 0, with four unpaired electrons and 94% of the atoms' spin on one Fe, it has 1 S at 2.28 Å and 2 Se at 2.44 Å, where Ba had 2 S at 3.22 Å and 4 Se at 3.29 to 3.31 Å (of which 2 Se are now 4.33 to 4.44 Å away and 1 S is now 4.44 Å away), and lies 1.4 Å off the site. At a charge of −1, with three unpaired electrons and 97% of the atoms' spin on one Fe, it has 1 S at 2.33 Å and 2 Se at 2.53 Å, where Ba had 2 S at 3.22 Å and 4 Se at 3.29 to 3.31 Å (of which 2 Se are now 4.41 to 4.57 Å away and 1 S is now 4.49 Å away), and lies 1.5 Å off the site. At a charge of +1, with five unpaired electrons and 86% of the atoms' spin on one Fe, it has 4 Se at 2.47 Å, where Ba had 2 S at 3.22 Å and 4 Se at 3.29 to 3.31 Å (of which 2 S are now 4.23 Å away), and lies 1.0 Å off the site, and 2 Se atoms have moved 1.0 Å towards the defect's site. At a charge of +4, with four unpaired electrons and 81% of the atoms' spin on one Fe, it has 4 Se at 2.39 to 2.45 Å, where Ba had 2 S at 3.22 Å and 4 Se at 3.29 to 3.31 Å (of which 2 S are now 3.73 to 4.09 Å away), and lies 1.2 Å off the site, and one Se atom has moved 2.9 Å towards the defect's site, and one S and one Se have formed a bond of 2.29 Å.", "These energies put the crystal 4 meV per atom above its competing phases of other formulas, which is within the functional's error, so it is taken as level with them, which narrows the chemical potentials' range or fixes them.", "At a charge of +1 the defect can capture an electron from the conduction-band bottom, which frees 1.94 eV. The atoms then rearrange, by 19.1 amu^½ Å in mass-weighted distance, and give 1.07 eV to phonons, so the emission peaks at 0.87 eV. Of that relaxation, 0.20 eV is the correction for the cell's size, mostly for the ions' polarisation beyond it. The motion and its forces are only those within the cell. An atom moves by 1.5 Å or more, so that distance is too long if a like site lies nearer. By the forces that set off that motion, the phonons' mean energy is 12 meV, and so the Huang–Rhys factor is 92. That makes the band 0.26 eV wide at half its height in the cold, and 0.56 eV at 300 K. The two states' parabolas cross 0.18 eV up, which is the classical barrier to capture without light. Any error in HSE06's gap passes into these energies. One pair of parabolas doesn't describe so long a move, so the phonons' energy, the Huang–Rhys factor and the barrier can't be trusted. This isn't the light of a transition within Fe's own d or f shells, which wasn't calculated. In our tests in GaN, this method's emission peaks were 0.15 to 0.9 eV too low.", "Where Fe has a partly filled d or f shell, its levels are less sure, since r²SCAN misplaces such a shell. That near the valence-band top, and at so high a charge, (+4/+1) may not lie in the gap at all, given the error of the correction for the cell's size.", "The size correction reaches 1.7 eV, so the energy at a charge of +4 is less sure. The level (+4/+1) lies inside r²SCAN's own valence band, and would leave the gap if it moved with that edge to HSE06's. An electron that might trap itself beside it wasn't sought. Only the nearest neighbours are listed, so longer bonds may be left out. HSE06 often makes so wide a gap too narrow, by a few tenths of an eV or, in the widest, by over 2 eV, so levels may lie further from one edge or both than is given, and one just inside the true gap may be missed. The edges' error also passes into the formation energies of charged states, and of those with a shallow or localised carrier."]}, "run_times": {"this_property": ["Our DFT code, r²SCAN single point, 2 runs (10 atoms): 9 s (25 k-points) and 16 s (120 k-points) on 4 vCPUs (AMD EPYC).", "Our DFT code, r²SCAN single point with band energies, 2 runs (10 atoms, 25 k-points): 10 s (bands at 13 k-points) and 20 s (bands at 59 k-points) on 4 vCPUs (AMD EPYC).", "Our DFT code, HSE06 single point with band energies (10 atoms, 25 k-points, bands at 4 k-points): 1.9 min on 16 vCPUs (Intel Xeon).", "Our DFT code, r²SCAN single point with band energies (10 atoms, 64 k-points, bands at 4 k-points): 31 s on 4 vCPUs (Intel Xeon).", "Our DFT code, r²SCAN DFPT Γ-point phonons, permittivity and Born charges with their ground state (10 atoms, 40 k-points, further k-points of its own for the field's response): 61 s on 16 vCPUs (Intel Xeon).", "pydefect, finite-size charge corrections, 47 runs: 2 to 3 s each on 4 vCPUs (AMD EPYC), summing to 1.7 min.", "Its runs, timed or not, include those on the perfect crystal, and any on an element, but not those behind its hull of competing phases."]}}